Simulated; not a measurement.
{"formula": "PrBiCu2O2S2", "space_group": "P4mm", "property": "electric field gradients and quadrupole couplings", "method": {"name": "r²SCAN", "program": "our DFT code", "known_error": "In our tests on 74 crystals, 83 quadrupole couplings of various elements lay typically 10% from the measured ones, and within 25% four times in five, though small ones can be far off."}, "notes": ["The gradients are for atoms at rest. Vzz is the tensor's principal value of largest size. A coupling is the size of eQVzz/h, for the isotope's tabulated quadrupole moment Q (Stone, IAEA, INDC(NDS)-0833, 2021, and for Bi arXiv:2503.19488). A site's number counts its element's sites in the structure's order. The gradients are calculated with harder PAW data than usual, which can change the gradients at elements other than Bi by about a tenth.", "Spin–orbit coupling is left out, which can move the gradients at and beside Bi. In our tests it moved some heavy elements' by next to nothing, and Bi's in Bi₂Se₃ by over half.", "Any hyperfine field from the 4f moments of Pr is left out.", "The remaining notes are on the crystal's structure and ground state.", "Pr is calculated as trivalent, with its 4f electrons held in the core, so their moment and levels are left out. Its PAW file is pslibrary's, regenerated with an added f projector that was set by agreement with VASP.", "Pr's filled 4f level can really lie above the anions' bands, and narrow the gap greatly.", "The ground state's band edges weren't searched for again with spin–orbit coupling, so its gap with that may be too wide. The ground state's two gaps alone don't show whether spin–orbit coupling has inverted the bands.", "r²SCAN puts Cu's and Ag's filled d levels too high, so such a compound's gap is typically 0.6 to 1.1 eV too narrow, and can close.", "With spin–orbit coupling a gap in r²SCAN is usually too narrow, unless the bands are inverted, so it needn't be nearer the real one than the gap without.", "The ground state's values with spin–orbit coupling are our DFT code's without it, plus the changes that VASP finds in r²SCAN, since our DFT code can't add it with our PAW files that hold 4f electrons in the core."], "caution": "Some of these results are doubtful; see the notes after them.", "structure": {"cell": {"a": 3.905, "c": 8.579}, "sites": [["Pr", "1a", 0, 0, 0], ["Bi", "1b", 0.5, 0.5, 0.2956], ["Cu", "2c", 0.5, 0, 0.6586], ["O", "2c", 0.5, 0, 0.1601], ["S", "1a", 0, 0, 0.5081], ["S", "1b", 0.5, 0.5, 0.8331]], "relaxed_in": "r²SCAN", "starting_structure": "a calculated one from the Open Quantum Materials Database"}, "values": {"sites": {"Pr": {"Vzz_1e21_V_per_m2": null}, "Bi": {"Vzz_1e21_V_per_m2": -17.6, "asymmetry": 0.0, "Vzz_axis": "along c", "isotope": "209Bi", "quadrupole_coupling_size_MHz": 179, "highest_NQR_line_MHz": 29.9}, "Cu": {"Vzz_1e21_V_per_m2": -2.28, "asymmetry": 0.3, "isotope": "63Cu", "quadrupole_coupling_size_MHz": 12.1, "highest_NQR_line_MHz": 6.16}, "O": {"Vzz_1e21_V_per_m2": -5.3, "asymmetry": 0.8, "isotope": "17O", "quadrupole_coupling_size_MHz": 3.28, "highest_NQR_line_MHz": 0.897}, "S1": {"Vzz_1e21_V_per_m2": -0.25, "asymmetry": 0.0, "isotope": "33S", "quadrupole_coupling_size_MHz": 0.425, "highest_NQR_line_MHz": 0.213}, "S2": {"Vzz_1e21_V_per_m2": -0.48, "asymmetry": 0.0, "isotope": "33S", "quadrupole_coupling_size_MHz": 0.802, "highest_NQR_line_MHz": 0.401}}}, "ground_state": {"method": "r²SCAN", "program": "our DFT code", "energy_above_hull_meV_per_atom": 0, "magnetic_order_without_4f_moments": "none"}, "notes_on_the_results": {"notes": ["In 10²¹ V/m², Vzz comes out as +1.84 (asymmetry 0.00) at Pr. That isn't given as a value, since the 4f electrons are frozen as a round shell, which leaves out their own gradient.", "By Löwdin's projections, Bi's p orbital along the axis of Vzz holds 0.65 electrons, and the two across it 0.55 each on average. These counts move charge from anions to cations, so they compare only between sites with like neighbours, and to about 0.03 electron. In our tests an imbalance of under 0.2 electron followed the gradient poorly.", "Where the asymmetry is near 1, Vzz's sign and axis say little."]}, "run_times": {"this_property": ["Our DFT code, r²SCAN single point with electric field gradients (8 atoms, 294 k-points, 800 eV cutoff): 35 s on 4 vCPUs (Intel Xeon).", "Our DFT code, r²SCAN single point (8 atoms, 294 k-points): 24 s on 4 vCPUs (Intel Xeon).", "Together these used 3.9 vCPU-minutes."]}}